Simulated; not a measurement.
{"formula": "Ti3Ru4Ge", "space_group": "Pmmm", "property": "vacancy", "of": {"defect": "Ti vacancy", "site": ["Ti", "2r", 0, 0.5, 0.2546], "charge": 0}, "method": {"name": "r²SCAN supercell, relaxed in a fixed cell", "program": "dft", "known_error": "In 25 pure metals the vacancy's energy was 0.3 eV from the measured one on average and up to 1.1 eV off; no alloy or metallic compound was checked, and of magnetic compounds only two oxides, whose O vacancies were 0.3 and 0.9 eV too high."}, "notes": ["It is in a supercell of 64 atoms that repeats every 10.5 Å.", "In the compound the chemical potential of Ti is at most its element's, and wherever it is lower, the vacancy costs less by as much.", "An element's sites are numbered in the order in which the structure lists them."], "caution": "Some of these results are doubtful; see the notes after them.", "values": {"formation_energy_with_its_atom_put_in_its_element_eV": 3.91, "the_same_with_no_atom_moved_eV": 4.22, "element_as": "ω-Ti (space group P6/mmm, lower in r²SCAN than its usual form)", "change_of_net_moment_muB": 0.0}, "structure": {"cell": {"a": 3.072, "b": 4.281, "c": 8.603}, "sites": [["Ti", "1a", 0, 0, 0], ["Ti", "2r", 0, 0.5, 0.2546], ["Ru", "1f", 0.5, 0.5, 0], ["Ru", "1h", 0.5, 0.5, 0.5], ["Ru", "2s", 0.5, 0, 0.2517], ["Ge", "1c", 0, 0, 0.5]], "relaxed_in": "r²SCAN", "starting_structure": "a calculated one from the Alexandria database"}, "ground_state": {"method": "r²SCAN", "program": "dft", "energy_above_hull_meV_per_atom": 47, "magnetic_order": "none"}, "notes_on_the_results": {"notes": ["Of the sites that DFT relaxed, the cheapest is Ti2. The energy with no atom moved is rough, since it adds the gain by relaxing as found on the relaxation's coarser k-points.", "Relaxing moves the nearest atoms: 8 Ru by 0.02 Å outwards on average; 2 Ge by 0.06 Å inwards; 4 Ti by 0.10 Å inwards on average.", "The defect shifts the Fermi level of so small a cell, so the energy can lie 0.5 eV above a lone defect's.", "The final run's finer k-points raised the vacancy's energy by 0.09 eV, which is included. A learned potential (PET-OMat) gave DFT its first guesses, and found no other low minimum by pushing the atoms around this vacancy. Also relaxed: Ti1, 0.51 eV higher (its largest move is Ti's 0.12 Å). That comparison is only on the relaxation's coarser k-points."]}, "run_times": {"this_property": ["The learned potential PET-OMat, relaxations of a supercell with a vacancy (63 atoms, 2 defect positions): 23 s on 16 vCPUs (Intel Xeon).", "r²SCAN relaxation in a fixed cell, 3 runs (3×3×3 k-mesh, 4 steps): from 27 s (63 atoms) to 97 s (64 atoms) on 16 vCPUs, summing to 2.9 min.", "r²SCAN single point, 8 runs: from 11 s (8 atoms, 1,536 k-points) to 2.2 min (63 atoms, 192 k-points) on 16 vCPUs (AMD EPYC), summing to 7.3 min.", "r²SCAN single point (8 atoms, 216 k-points): 6 s on 4 vCPUs (AMD EPYC).", "Together these used 2.8 vCPU-hours.", "Its runs, timed or not, include those on the perfect crystal, but not any shared ones behind its element's energy."]}}